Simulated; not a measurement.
{"formula": "Zr4GaPN2", "space_group": "P-6m2", "property": "Bader charges", "method": {"name": "r²SCAN, with Bader's analysis of the density", "program": "our DFT code", "known_error": "In our tests on over 100 crystals, our DFT code's and VASP's mean charges of an element differed by 0.01 e in the median, and by about 0.3 e at most, in perchlorates, where our DFT code's match a calculation with all the electrons."}, "notes": ["Sites are numbered by element in the order of the structure's list, and are given only where an element's atoms differ by 0.05 e or more.", "A Bader charge is not an oxidation state: in a salt it's usually smaller, and in an alloy it also counts how the atoms share the space.", "Our own script averages the atoms' charges, and gives any maximum of the density on a bond between two like atoms of a non-metal or metalloid to those atoms.", "Electrons between the atoms, as in an electride, count as an atom's unless the density has a maximum there."], "values": {"mean_charges_e": {"Zr": 1.67, "Ga": -1.16, "P": -1.61, "N": -1.97}, "charges_of_unlike_sites_e": {"Zr1": 1.76, "Zr2": 1.59}, "mean_basin_volumes_Å3": {"Zr": 13.5, "Ga": 24.7, "P": 21.0, "N": 12.9}}, "structure": {"cell": {"a": 3.345, "c": 12.959}, "sites": [["Zr", "2g", 0, 0, 0.3623], ["Zr", "2h", "1/3", "2/3", 0.1703], ["Ga", "1a", 0, 0, 0], ["P", "1d", "1/3", "2/3", 0.5], ["N", "2i", "2/3", "1/3", 0.2634]], "relaxed_in": "r²SCAN", "starting_structure": "a calculated one from the Open Quantum Materials Database"}, "ground_state": {"method": "r²SCAN", "program": "our DFT code", "energy_above_hull_meV_per_atom": 99, "magnetic_order": "none"}, "run_times": {"this_property": ["Our DFT code, r²SCAN single point with Bader charges (8 atoms, 900 k-points): 44 s on 4 vCPUs (Intel Xeon)."]}}